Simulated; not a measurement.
{"formula": "Pd8GeSb2", "space_group": "Immm", "property": "orbital make-up of the electronic states", "method": {"name": "r²SCAN, with Löwdin's projections of the states", "program": "our DFT code", "known_error": "In our tests on 61 crystals, our DFT code and VASP agreed within 0.05 eV on a centre and 1 point on a share nine times in ten, but another choice of orbitals often changes a share by 10 to 60% of itself, and typically moves a centre by 0.1 eV, or by 0.3 for an early metal's d and 0.7 for a metal's p."}, "notes": ["Our DFT code projects the states on free atoms' orbitals, made orthogonal by Löwdin's method, and our own script averages over energy, so counts and shares are approximate.", "A shell's centre is the mean energy of the middle 80% of its filled states, over all its element's atoms, and its marks are the means around their 10% and 90% points. Its count includes its share of the bonds, so a formally empty shell has one too.", "Energies are from the Fermi level, and states are counted down to −12 eV, or −17 for Ge 4s, Ge 4p, Sb 5s and Sb 5p. A shell may have gaps between its marks, so its centre is a mean and needn't be a level. Weight in a distant band can pull a mark far out, and the centre too.", "Densities of states are of both spins, and are converged to about 5%, except beside narrow peaks and in dips. Those at the Fermi level are averaged over about 0.1 eV, so beside a steep edge they take in its tail.", "The rest of the states lies in shells that aren't named, such as most elements' outer s, or in no orbital, as between the atoms. Most metals' empty p shells aren't projected on, so their neighbours' counts and shares take in part of that weight.", "These states are calculated without spin–orbit coupling, which would split Sb 5p."], "structure": {"cell": {"a": 4.058, "b": 7.584, "c": 11.797}, "sites": [["Pd", "4g", 0, 0.3096, 0], ["Pd", "4i", 0, 0, 0.1271], ["Pd", "8l", 0, 0.2358, 0.3378], ["Ge", "2b", 0, 0.5, 0.5], ["Sb", "4j", 0.5, 0, 0.3136]], "relaxed_in": "r²SCAN", "starting_structure": "a calculated one from the Alexandria database"}, "values": {"filled_shells": {"Pd 4d": {"electrons_per_atom": 9.4, "centre_eV": -3.19, "lower_mark_eV": -5.2, "upper_mark_eV": -1.5}, "Ge 4s": {"electrons_per_atom": 1.5, "centre_eV": -9.25, "lower_mark_eV": -10.4, "upper_mark_eV": -2.1}, "Ge 4p": {"electrons_per_atom": 2.6, "centre_eV": -4.4, "lower_mark_eV": -6.3, "upper_mark_eV": -0.9}, "Sb 5s": {"electrons_per_atom": 1.5, "centre_eV": -10.54, "lower_mark_eV": -11.6, "upper_mark_eV": -3.4}, "Sb 5p": {"electrons_per_atom": 3.2, "centre_eV": -4.66, "lower_mark_eV": -6.4, "upper_mark_eV": -1.0}}, "states_at_the_fermi_level_per_eV_per_atom": 0.32, "mean_states_per_eV_per_atom_in_ranges_from_the_fermi_level": {"−1.5 to 0 eV": 0.56, "−0.3 to 0 eV": 0.3, "0 to 0.3 eV": 0.42, "0 to 1.5 eV": 0.39}, "shares_at_the_fermi_level_percent": {"Pd 4d": 51, "Sb 5p": 20, "Ge 4p": 11, "Sb 5s": 3, "Ge 4s": 2, "the rest": 13}, "states_at_the_fermi_level_per_eV_per_atom_of_its_element": {"Pd 4d": 0.23, "Ge 4s": 0.053, "Ge 4p": 0.41, "Sb 5s": 0.053, "Sb 5p": 0.36}}, "ground_state": {"method": "r²SCAN", "program": "our DFT code", "energy_above_hull_meV_per_atom": 59, "magnetic_order": "none"}, "notes_on_the_results": {"notes": ["Within 1.5 eV of the Fermi level the density of states, per eV and atom and averaged over about 0.1 eV, is highest (1.14) at the lower end of that range. Within 1.5 eV of the Fermi level it is lowest (0.29) at −0.10 eV."]}, "run_times": {"this_property": ["Our DFT code, r²SCAN single point with density of states (11 atoms, 10×10×10 k-mesh, 18×18×18 k-mesh for the density of states): 2.2 min on 16 vCPUs (Intel Xeon)."]}}